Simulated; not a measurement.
{"formula": "Eu2Au2Sn5", "space_group": "P2_1/m", "property": "plasma frequency and Fermi velocity", "method": {"name": "r²SCAN", "program": "The DFT code and BoltzTraP2 26.3.1", "known_error": "In our tests on 28 metals, its plasma frequencies missed the measured ones by 13% in the median and were mostly too high, most of all in the magnets Fe and FeSn, at 1.7 and 2.6 times the measured."}, "notes": ["These are the figures of the magnetic order that is given, and can change much with that order.", "The remaining notes are on the crystal's structure and ground state.", "So a metal's formation energy can be about 0.1 eV too high for each Sn atom, as our fit to measured intermetallics also finds, with a wide scatter. That changes its energy above the hull only where elemental Sn is a competing phase.", "r²SCAN can choose the wrong magnetic order in a metal."], "caution": "Some of these results are doubtful; see the notes after them.", "structure": {"cell": {"a": 9.506, "b": 4.602, "c": 10.451, "beta": 91.64}, "sites": [["Eu", "2e", 0.0988, 0.25, 0.2522], ["Eu", "2e", 0.6369, 0.25, 0.2539], ["Au", "2e", 0.1498, 0.25, 0.8745], ["Au", "2e", 0.8229, 0.25, 0.5274], ["Sn", "2e", 0.1068, 0.25, 0.6155], ["Sn", "2e", 0.3825, 0.25, 0.4846], ["Sn", "2e", 0.3969, 0.25, 0.0205], ["Sn", "2e", 0.6315, 0.25, 0.74], ["Sn", "2e", 0.8681, 0.25, 0.9767]], "relaxed_in": "r²SCAN", "starting_structure": "a measured one from the Crystallography Open Database"}, "values": {"plasma_frequency_eV": null, "rms_fermi_velocity_1e5_m_per_s": null, "resistivity_times_mean_free_path_1e-16_ohm_m2": null}, "ground_state": {"method": "r²SCAN", "program": "dft", "energy_above_hull_meV_per_atom": 22, "magnetic_order": "antiferromagnetic", "kind_of_order_is_decided_in_this_method": false}, "notes_on_the_results": {"notes": ["The sums over the Fermi surface are at 300 K, without spin–orbit coupling. The plasma frequency is Drude's, unscreened. All electrons are taken to have one mean free path λ, which isn't calculated. Correlations that make electrons heavier are left out. The figures below failed a check, so they are only a guide, and aren't given as values.", "The plasma frequency is 2.89 eV along b, 2.83 at 21° from [101] and 2.71 at 16° from [10−1], with a root mean square of 2.81. The root-mean-square velocity is 4.16 × 10⁵ m/s. On their own k-mesh, these sums have 0.44 states per eV and atom at the Fermi level.", "The resistivity times λ is 26.7 × 10⁻¹⁶ Ω m² along b, 27.7 at 13° from [101] and 30.1 at 7° from [10−1], with a harmonic mean of 28.1.", "These figures aren't settled: between the two densest k-meshes that were used, the lowest, the middle and the highest plasma frequency differ by 0.16, 0.23 and 0.18 eV, and their root mean square by 7%.", "A check of the slopes at some points suggests that the interpolation makes the plasma frequency about 4% too low.", "The remaining notes are on the crystal's structure and ground state.", "The magnetic order is undecided, since the lowest states are too close to rank with confidence.", "Spin–orbit coupling takes the ground state's density of states at the Fermi level from 0.45 to 0.55 per eV per atom."]}, "run_times": {"this_property": ["r²SCAN single point with band energies, 25 runs (36 atoms, 120 k-points, spin-polarised): from 3.4 min (bands at 46 k-points) to 15 min (bands at 294 k-points) on 16 vCPUs (AMD EPYC), summing to 3.5 h.", "BoltzTraP2, band interpolation and Boltzmann transport, 5 runs (36 atoms): from 6 s (68 bands, 46 irreducible k-points) to 48 s (70 bands, 2,642 irreducible k-points) on 4 vCPUs (AMD EPYC), summing to 82 s.", "Together these used 57 vCPU-hours."]}}